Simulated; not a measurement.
{"formula": "ZnGaCl4", "space_group": "P-1", "property": "band gap", "method": {"name": "HSE06, without phonons or spin–orbit coupling, but for the values that name the coupling", "program": "dft"}, "notes": ["HSE06's band edges were sought on its k-mesh, at points where the ground state's bands lie at or near their edges, and where its own levels pointed to a narrower gap. So a place that symmetry doesn't fix is usually taken from those bands, and is only rough.", "Coordinates of k are in the reciprocal axes of the conventional cell."], "structure": {"cell": {"a": 6.47, "b": 6.497, "c": 8.778, "alpha": 98.1, "beta": 96.71, "gamma": 120.11}, "sites": [["Zn", "2i", 0.0468, 0.0464, 0.1373], ["Ga", "2i", 0.2606, 0.5904, 0.7811], ["Cl", "2i", 0.0535, 0.3842, 0.3167], ["Cl", "2i", 0.1637, 0.2134, 0.6839], ["Cl", "2i", 0.3471, 0.6829, 0.0328], ["Cl", "2i", 0.4343, 0.1721, 0.3224]], "relaxed_in": "r²SCAN+rVV10", "starting_structure": "a guess, made by putting other elements into another crystal's structure, and relaxing or resizing it with learned potentials"}, "values": {"band_gap_eV": 4.24, "gap_type": "indirect", "valence_top_at": "near k = (0.36, 0.1, −0.66)", "conduction_bottom_at": "zone-boundary point k = (0, 0, 0.5)", "least_direct_gap_eV": 4.38, "least_direct_gap_at": "zone-boundary point k = (0, 0, 0.5)", "band_gap_with_spin_orbit_eV": 4.24}, "ground_state": {"method": "r²SCAN+rVV10", "program": "dft", "energy_above_hull_meV_per_atom": 80, "band_gap_eV": 3.66, "magnetic_order": "none"}, "notes_on_the_results": {"notes": ["Spin–orbit coupling doesn't change the gap in r²SCAN on this structure, and so is taken not to change HSE06's."], "on_the_method": {"known_error": "In our tests on ten ionic halides to which it gave 4 to 6 eV, HSE06 was 1.1 to 2.6 eV narrower than the measured band gap."}}, "run_times": {"this_property": ["HSE06 single point with band energies (12 atoms, 18 k-points, bands at 8 k-points): 15 s on 16 vCPUs (Intel Xeon).", "r²SCAN single point (12 atoms, 32 k-points): 15 s on 4 vCPUs (Intel Xeon).", "r²SCAN single point (12 atoms, 144 k-points): 11 s on 16 vCPUs (Intel Xeon).", "r²SCAN single point with band energies, 2 runs (12 atoms, 32 k-points): 5 s (bands at 45 k-points) and 6 s (bands at 145 k-points) on 16 vCPUs.", "r²SCAN single point with band energies (12 atoms, 32 k-points, bands at 15 k-points): 12 s on 4 vCPUs (Intel Xeon).", "r²SCAN+SOC single point with band energies (12 atoms, 32 k-points, with a search for the band edges over many further k-points): 18 s on 16 vCPUs (Intel Xeon).", "Together these used 16 vCPU-minutes.", "Of these, the runs added for a study of the band edges with spin–orbit coupling (methods run: r²SCAN, r²SCAN+SOC) used 12 vCPU-minutes.", "A calculation may also rest on runs that weren't added for it."]}}